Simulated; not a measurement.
{"formula": "Ag3Au2Zn4", "space_group": "C2/m", "property": "plasma frequency and Fermi velocity", "method": {"name": "r²SCAN", "program": "The DFT code and BoltzTraP2 26.3.1", "known_error": "In our tests on 28 metals, its plasma frequencies missed the measured ones by 13% in the median and were mostly too high, most of all in the magnets Fe and FeSn, at 1.7 and 2.6 times the measured."}, "notes": ["BoltzTraP2 interpolated the bands from 2993 irreducible k-points. The sums over the Fermi surface are at 300 K, without spin–orbit coupling. The plasma frequency is Drude's, unscreened. All electrons are taken to have one mean free path λ, which isn't calculated. Correlations that make electrons heavier are left out."], "values": {"plasma_frequency_eV": 8.51, "rms_fermi_velocity_1e5_m_per_s": 13.3, "resistivity_times_mean_free_path_1e-16_ohm_m2": 9.27, "lowest_plasma_frequency_eV": 7.72, "highest_plasma_frequency_eV": 8.89, "resistivity_times_mean_free_path_along_best_axis_1e-16_ohm_m2": 8.62, "resistivity_times_mean_free_path_along_worst_axis_1e-16_ohm_m2": 10.9}, "structure": {"cell": {"a": 7.64, "b": 4.473, "c": 8.29, "beta": 88.79}, "sites": [["Ag", "2a", 0, 0, 0], ["Ag", "4i", 0.333, 0, 0.4315], ["Au", "4i", 0.3329, 0, 0.7835], ["Zn", "4i", -0.0004, 0, 0.3338], ["Zn", "4i", 0.3335, 0, 0.1078]], "relaxed_in": "r²SCAN", "starting_structure": "a calculated one from the Alexandria database"}, "ground_state": {"method": "r²SCAN", "program": "dft", "energy_above_hull_meV_per_atom": 13, "magnetic_order": "none"}, "notes_on_the_results": {"notes": ["The plasma frequency is 8.89 eV at 2° from the normal to the bc plane, 8.86 along b and 7.72 at 2° from c, with a root mean square of 8.51. On their own k-mesh, these sums have 0.25 states per eV and atom at the Fermi level.", "The resistivity times λ is 10.9 × 10⁻¹⁶ Ω m² at 2° from c and 8.62 across that direction, with a harmonic mean of 9.27."]}, "run_times": {"this_property": ["r²SCAN single point with band energies, 9 runs (9 atoms, 324 k-points): from 12 s (bands at 148 k-points) to 23 s (bands at 998 k-points) on 16 vCPUs (AMD EPYC), summing to 3.0 min.", "BoltzTraP2, band interpolation and Boltzmann transport, 4 runs (9 atoms, 6 bands): from 18 s (390 irreducible k-points) to 92 s (2,993 irreducible k-points) on 4 vCPUs (AMD EPYC), summing to 2.6 min.", "Together these used 58 vCPU-minutes."]}}